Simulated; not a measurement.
{"formula": "V2Se9", "space_group": "C2/c", "property": "electronic permittivity and Born charges", "method": {"name": "HSE06 perturbation theory, with the ions held, on the structure from r²SCAN+rVV10, in its magnetic order and averaged over that order's domains", "program": "dft", "known_error": "In our tests of HSE06 on 15 magnetic insulators, beside four in which it gave no value or didn't finish, the electronic permittivity was typically 6% from the measured one, and no crystal's mean error was much over 10%, except in two compounds of Eu, whose values were 20 and 51% too high, but no tested crystal was made of layers or chains."}, "notes": ["The structure's stability wasn't tested in HSE06.", "The remaining notes are on the crystal's structure and ground state.", "Without a U, the gap in r²SCAN+rVV10 of a compound with moments on an open d shell can be several times too narrow.", "r²SCAN+rVV10 can choose the wrong magnetic order, or give one to a crystal that really has none."], "caution": "Some of these results are doubtful; see the notes after them.", "values": {"electronic_permittivity": null, "refractive_index": null, "principal_refractive_indices": null, "birefringence": null, "reflectance_below_the_gap": null, "electronic_polarisability_Å3_per_formula_unit": null, "electronic_permittivity_tensor": null, "born_charges_e": null}, "structure": {"cell": {"a": 10.705, "b": 12.461, "c": 8.146, "beta": 94.73}, "sites": [["V", "8f", 0.126, 0.2328, 0.4117], ["Se", "4e", 0, 0.0852, 0.25], ["Se", "8f", 0.0599, 0.1512, 0.9609], ["Se", "8f", 0.1011, 0.3109, 0.1093], ["Se", "8f", 0.1658, 0.341, 0.676], ["Se", "8f", 0.2396, 0.4139, 0.4441]], "relaxed_in": "r²SCAN+rVV10", "starting_structure": "a guess, made by putting other elements into another crystal's structure, and relaxing or resizing it with learned potentials"}, "ground_state": {"method": "r²SCAN+rVV10", "program": "dft", "energy_above_hull_meV_per_atom": 0, "magnetic_order": "antiferromagnetic"}, "notes_on_the_results": {"notes": ["The numbers that follow are only as calculated, and are too unsure to count as results. The response to a field didn't converge with the k-points of our usual mesh, and a run on a finer one gave no result.", "Electronic permittivity ε∞, with the ions held: 5.95 along b, and from 7.81 to 9.79 in the plane of a and c, with a mean of 7.85. Well below the gap and above the vibrations, the mean gives a refractive index of 2.802, and the birefringence is 0.689.", "Born charges in e, as means over directions: V +0.99 (principal values +0.20, +0.50 and +2.27), Se1 +0.55 (principal values −1.24, −0.98 and +3.87), Se2 −0.69 (principal values −2.55, −0.29 and +0.77), Se3 −0.34 (principal values −0.79, −0.25 and +0.04), Se4 −0.05 (principal values −0.63, −0.47 and +0.96), Se5 −0.19 (principal values −0.60, −0.23 and +0.25).", "Where the gap without exact exchange is narrow or closed, as it is here, HSE06's electronic permittivity can be far off.", "The remaining notes are on the crystal's structure and ground state.", "The crystal's relaxation began in space group P-1 with 22 atoms in the primitive cell, and ended within 0.03 Å of the higher symmetry of space group C2/c."]}, "run_times": {"this_property": ["HSE06 single point (44 atoms, 8 k-points, spin-polarised): 3.1 min on 16 vCPUs (AMD EPYC).", "HSE06 DFPT permittivity and Born charges with their ground state (44 atoms, 8 k-points, spin-polarised): 8.8 h on 32 vCPUs (Intel Xeon).", "PBEsol+U single point, 3 runs (44 atoms, spin-polarised): from 15 s (12 k-points) to 1.9 min (40 k-points) on 16 vCPUs, summing to 2.4 min.", "PBEsol+U search for the lowest filling of the orbitals (44 atoms, 4 k-points, spin-polarised, light settings): 94 s on 4 vCPUs (Intel Xeon).", "PBEsol+U single point with band energies, 2 runs (44 atoms, 40 k-points, spin-polarised): 7.0 min (bands at 107 k-points) and 8.3 min (bands at 39 k-points) on 16 vCPUs (Intel Xeon).", "HSE06 DFPT permittivity and Born charges with their ground state, unfinished (44 atoms, 40 k-points, spin-polarised): 20 h on 32 vCPUs (Intel Xeon).", "Together these used 927 vCPU-hours."]}}